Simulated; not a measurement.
{"material": "amorphous SiO₂/largely crystalline HfO₂ with an oxide layer of 75% Lu and 25% Sn", "family": "dipole layers between amorphous silica and largely crystalline hafnia", "design": {"dopant": "Sn", "codopant": "Lu", "share": 75}, "added_cations_1e14_per_cm2": {"Lu": 5.44, "Sn": 1.81}, "method": "Learned potentials made this structure. NEP89 quenched the two films, and PET-MAD relaxed them, and then, with every mass set to 25 u, melted the middle of the stack at 5000 K, held it at 3200 K for 4.5 ps, cooled it to 1400 K in 9 ps and then to 100 K, and relaxed it. r²SCAN at 500 eV (PAW, Γ point, dipole correction) then relaxed it for up to 12 steps, towards 0.12 eV/Å. Atoms tagged 0 stayed where the potentials put them, and those tagged 2 moved as one body. The undoped stacks' and crystalline oxides' values were calculated beforehand in the DFT code, with the same PAW files. A threshold shift is the vacuum step of a blank, which is the same stack with a layer of HfO₂, less this stack's.", "check_against_measurements": "This method missed its check: for six elements, differences between mean shifts were 0.32 V off, where 0.25 was allowed and predicting no change gives 0.44. That supports a large change's direction, and not its size. The other quantities are unchecked. No measured shift was compared for Lu. No measured shift was compared for Sn.", "limits": "There is no silicon channel, gate metal or fixed charge, and the layer was put at the interface by hand. The potentials have no explicit long-range electrostatics. PET-MAD's energies favour large dipoles more than r²SCAN's do, so it probably exaggerates differences between layers. The slab's free faces can set its gap. The melt's height is fixed by an assumed volume for each oxide, which the added thickness mostly repeats.", "note": "This is one small glass. Its step scatters from glass to glass by 0.6 to 1.2 V, depending on the layer, so only the mean of many is a prediction. A state's shares are as the DFT code divides it among the atoms, and another division would give other shares.", "zero_of_the_shifts": "The blank only adds HfO₂ to HfO₂, which should shift nothing, yet its vacuum step lies 0.26 ± 0.05 V from that of the stack with no layer, for an unknown cause. So the zero of these shifts is unsure by about that much, and those from the blank were mostly more negative than the measured ones.", "threshold_shift_of_all_cells_V": {"mean": -0.332, "standard_error": 0.072, "cells": 120, "mean_from_the_stack_with_no_layer": -0.061}, "r2SCAN": {"vacuum_step_hafnia_less_silica_eV": -0.542, "slab_gap_eV": 3.119, "highest_filled_state_shares": {"O": 0.87, "Si": 0.02, "Hf": 0.01, "Lu": 0.11, "Sn": 0.0}, "lowest_empty_state_shares": {"O": 0.59, "Si": 0.05, "Hf": 0.0, "Lu": 0.03, "Sn": 0.33}, "threshold_shift_V": -1.076, "largest_force_left_eV_per_angstrom": 0.207, "dopants": {"Lu": {"effective_coordination_number": 5.12, "oxygen_bond_angstrom": 2.191, "share_of_its_oxygens_on_Si": 0.5, "share_of_its_oxygens_on_Hf": 0.46}, "Sn": {"effective_coordination_number": 4.95, "oxygen_bond_angstrom": 2.023, "share_of_its_oxygens_on_Si": 0.5, "share_of_its_oxygens_on_Hf": 0.5}}, "Si_O_Si_bridges": 42, "oxygens_on_one_Si": 13, "O_O_bonds": 0}, "structure_from_the_learned_potentials": {"cell_angstrom": [10.5, 10.5, 30.0], "elements": "O O O O O O Si Si O Si Si O Si Si O O O Si O O O O O Si O Si O O O O O O Si O O Si Si Si O Si O O O O Si O O O Si O O Si Si Si O Si O O O Si O Si O O O Si O O O Si O O O Hf O Hf O O Hf O O O O O Hf Hf O O O O O O Hf O Hf O O O O Hf O O O O O O Hf Hf Hf Hf O O Hf O O O Hf Hf O O O Hf O O O Hf Hf Hf O Hf O O O Hf Hf O O Hf O O O O O Hf O Lu O Sn Lu Sn O Lu O O O O O O Lu O O Lu O O Lu", "tags": "010010110101110000001111100001100101110110010101000011100010001111111111211221122212122212112112111122211112121122222122212122222121121112112111111111111111111111111", "positions_angstrom": [[6.141, 8.973, 7.779], [8.057, 3.436, 11.152], [9.391, 1.949, 9.539], [10.166, 5.298, 6.733], [0.819, 7.784, 10.388], [6.963, 2.756, 8.891], [8.348, 3.166, 9.606], [2.572, 9.782, 13.074], [1.742, 6.793, 5.961], [4.845, 8.947, 10.914], [8.683, 5.002, 7.339], [8.662, 0.158, 11.605], [8.468, 4.939, 11.576], [2.749, 4.617, 15.562], [5.403, 3.307, 6.933], [3.148, 7.397, 8.137], [1.824, 9.548, 8.462], [3.17, 6.574, 6.733], [3.683, 3.306, 8.911], [4.172, 9.455, 9.528], [6.19, 9.682, 11.442], [8.645, 5.032, 13.142], [1.194, 9.103, 12.591], [3.353, 3.769, 10.52], [7.127, 0.138, 16.564], [0.199, 6.823, 6.483], [8.494, 9.266, 7.055], [4.538, 7.1, 6.004], [6.724, 8.22, 5.483], [2.012, 4.683, 10.474], [4.876, 2.874, 18.827], [7.877, 6.436, 7.117], [0.592, 8.653, 9.049], [0.933, 3.662, 12.719], [10.077, 9.801, 9.532], [9.02, 0.386, 10.036], [0.491, 7.755, 12.005], [7.024, 9.437, 15.476], [7.638, 0.006, 9.293], [7.236, 10.492, 12.408], [3.274, 3.808, 16.875], [3.407, 5.007, 6.984], [8.854, 4.558, 8.912], [9.981, 5.193, 11.004], [5.357, 8.448, 6.422], [9.481, 7.697, 12.518], [4.016, 9.436, 6.764], [3.213, 2.836, 11.826], [8.147, 7.855, 6.273], [7.968, 3.675, 6.653], [6.979, 1.038, 6.946], [7.304, 10.127, 7.766], [2.135, 2.552, 13.364], [5.659, 5.876, 10.322], [5.512, 8.889, 15.762], [4.506, 4.257, 7.9], [0.11, 7.644, 7.885], [5.345, 5.358, 8.813], [7.301, 9.659, 13.839], [3.329, 9.028, 8.212], [9.567, 7.525, 5.505], [6.842, 2.643, 7.281], [7.173, 5.81, 10.944], [10.015, 3.178, 17.023], [5.754, 6.8, 13.582], [6.782, 2.33, 14.177], [4.644, 4.787, 11.1], [2.45, 0.894, 13.127], [5.13, 7.359, 10.64], [0.933, 4.957, 11.671], [3.776, 9.182, 12.111], [6.812, 1.488, 12.764], [10.285, 3.636, 24.515], [3.468, 9.683, 18.849], [1.513, 5.373, 18.854], [10.283, 10.326, 22.989], [5.033, 9.208, 22.702], [6.884, 5.37, 20.705], [4.971, 6.817, 20.248], [5.033, 6.486, 22.503], [5.034, 3.956, 22.693], [6.781, 3.637, 24.512], [3.21, 2.691, 20.641], [8.533, 9.211, 22.696], [4.964, 1.574, 20.473], [6.783, 5.075, 22.983], [10.286, 6.442, 24.454], [10.281, 1.193, 24.466], [8.409, 8.317, 18.688], [1.532, 9.206, 22.698], [9.09, 5.829, 15.437], [3.297, 5.418, 20.809], [1.532, 7.734, 24.086], [3.404, 0.09, 20.738], [3.227, 4.127, 19.065], [8.534, 3.961, 22.7], [5.246, 0.327, 18.855], [8.899, 5.678, 18.624], [10.358, 7.926, 20.324], [6.796, 9.423, 19.268], [5.041, 1.235, 22.505], [8.533, 6.489, 22.5], [3.28, 8.882, 24.517], [6.782, 0.105, 20.914], [5.108, 8.335, 18.768], [1.525, 10.496, 19.007], [6.637, 3.976, 19.101], [1.533, 2.487, 24.091], [8.581, 6.772, 20.33], [5.032, 7.735, 24.089], [6.659, 2.652, 20.659], [8.356, 0.46, 18.88], [10.285, 5.073, 22.983], [3.284, 6.44, 24.458], [1.538, 6.483, 22.5], [10.281, 8.884, 24.513], [3.283, 10.32, 22.988], [10.175, 9.596, 18.812], [6.782, 6.443, 24.457], [6.784, 8.884, 24.515], [8.534, 1.241, 22.505], [1.517, 1.468, 20.417], [1.535, 3.954, 22.696], [0.474, 8.264, 17.656], [3.284, 3.634, 24.514], [3.284, 5.072, 22.983], [8.532, 7.739, 24.085], [5.035, 2.489, 24.087], [3.286, 1.192, 24.458], [8.563, 1.638, 20.505], [1.529, 1.234, 22.508], [6.78, 7.88, 20.606], [10.238, 5.358, 20.838], [6.783, 10.326, 22.99], [10.338, 4.05, 18.988], [10.2, 0.166, 20.82], [6.924, 2.819, 17.373], [8.534, 2.488, 24.092], [6.422, 3.854, 13.839], [10.413, 2.677, 20.579], [6.788, 1.194, 24.465], [1.591, 2.749, 18.695], [5.005, 5.4, 18.837], [1.454, 6.694, 20.395], [3.262, 0.422, 17.188], [1.423, 1.577, 16.792], [8.524, 3.225, 19.234], [4.395, 7.766, 14.641], [4.806, 4.814, 13.326], [8.531, 1.69, 16.915], [2.96, 9.076, 14.509], [10.002, 4.016, 14.827], [8.076, 8.246, 15.751], [3.781, 5.888, 15.127], [3.018, 7.902, 19.977], [1.297, 6.35, 12.455], [1.241, 5.053, 15.552], [1.194, 2.294, 14.763], [8.12, 6.95, 13.935], [3.182, 3.651, 14.207], [8.29, 2.305, 14.919], [9.382, 7.081, 17.036], [5.563, 1.686, 14.986], [10.132, 0.442, 17.068], [5.114, 1.578, 16.957]]}, "structure_after_r2SCAN": {"cell_angstrom": [10.5, 10.5, 30.0], "elements": "O O O O O O Si Si O Si Si O Si Si O O O Si O O O O O Si O Si O O O O O O Si O O Si Si Si O Si O O O O Si O O O Si O O Si Si Si O Si O O O Si O Si O O O Si O O O Si O O O Hf O Hf O O Hf O O O O O Hf Hf O O O O O O Hf O Hf O O O O Hf O O O O O O Hf Hf Hf Hf O O Hf O O O Hf Hf O O O Hf O O O Hf Hf Hf O Hf O O O Hf Hf O O Hf O O O O O Hf O Lu O Sn Lu Sn O Lu O O O O O O Lu O O Lu O O Lu", "tags": "010010110101110000001111100001100101110110010101000011100010001111111111211221122212122212112112111122211112121122222122212122222121121112112111111111111111111111111", "positions_angstrom": [[6.141, 8.973, 7.779], [8.09, 3.467, 11.157], [9.391, 1.949, 9.539], [10.166, 5.298, 6.733], [0.876, 7.801, 10.374], [6.963, 2.756, 8.891], [8.351, 3.17, 9.613], [2.567, 9.86, 13.077], [1.742, 6.793, 5.961], [4.827, 8.952, 10.919], [8.683, 5.002, 7.339], [8.642, 0.197, 11.594], [8.432, 4.989, 11.566], [2.72, 4.757, 15.354], [5.403, 3.307, 6.933], [3.148, 7.397, 8.137], [1.824, 9.548, 8.462], [3.17, 6.574, 6.733], [3.683, 3.306, 8.911], [4.172, 9.455, 9.528], [6.192, 9.676, 11.377], [8.572, 5.14, 13.132], [1.209, 9.163, 12.567], [3.275, 3.792, 10.472], [7.07, 0.216, 16.575], [0.199, 6.823, 6.483], [8.494, 9.266, 7.055], [4.538, 7.1, 6.004], [6.724, 8.22, 5.483], [1.978, 4.773, 10.393], [4.724, 3.378, 18.655], [7.877, 6.436, 7.117], [0.592, 8.653, 9.049], [0.859, 3.743, 12.604], [10.077, 9.801, 9.532], [9.023, 0.39, 10.03], [0.516, 7.817, 11.98], [7.028, 9.576, 15.427], [7.638, 0.006, 9.293], [7.183, 10.559, 12.333], [3.315, 3.953, 16.629], [3.407, 5.007, 6.984], [8.854, 4.558, 8.912], [9.927, 5.311, 10.986], [5.357, 8.448, 6.422], [9.487, 7.8, 12.424], [4.016, 9.436, 6.764], [3.04, 2.794, 11.692], [8.147, 7.855, 6.273], [7.968, 3.675, 6.653], [6.979, 1.038, 6.946], [7.304, 10.127, 7.766], [2.077, 2.637, 13.24], [5.6, 5.881, 10.318], [5.598, 8.862, 15.734], [4.506, 4.257, 7.9], [0.11, 7.644, 7.885], [5.345, 5.358, 8.813], [7.218, 9.801, 13.785], [3.329, 9.028, 8.212], [9.567, 7.525, 5.505], [6.842, 2.643, 7.281], [7.108, 5.806, 10.93], [9.839, 3.349, 16.862], [5.809, 6.941, 13.514], [6.696, 2.373, 14.035], [4.563, 4.795, 11.07], [2.421, 0.956, 13.127], [5.061, 7.353, 10.66], [0.899, 5.043, 11.597], [3.793, 9.214, 12.144], [6.701, 1.555, 12.605], [10.12, 4.169, 24.253], [3.321, 10.119, 18.636], [1.365, 5.811, 18.548], [10.119, 10.859, 22.728], [4.869, 9.741, 22.441], [6.702, 5.878, 20.431], [4.816, 7.312, 19.99], [4.868, 7.019, 22.241], [4.87, 4.489, 22.431], [6.617, 4.17, 24.251], [3.065, 3.198, 20.449], [8.369, 9.744, 22.435], [4.838, 2.041, 20.228], [6.619, 5.608, 22.722], [10.121, 6.975, 24.193], [10.117, 1.726, 24.205], [8.368, 8.806, 18.454], [1.368, 9.739, 22.436], [9.211, 6.105, 15.389], [3.122, 5.924, 20.527], [1.368, 8.267, 23.825], [3.241, 0.606, 20.494], [3.077, 4.617, 18.902], [8.37, 4.494, 22.439], [5.06, 0.824, 18.577], [8.83, 6.187, 18.373], [10.073, 8.475, 20.391], [6.658, 9.925, 18.92], [4.876, 1.768, 22.244], [8.369, 7.022, 22.239], [3.116, 9.415, 24.255], [6.6, 0.607, 20.616], [4.952, 8.818, 18.502], [1.372, 11.022, 18.773], [6.467, 4.457, 18.842], [1.369, 3.02, 23.83], [8.404, 7.269, 20.098], [4.868, 8.268, 23.828], [6.501, 3.173, 20.434], [8.255, 0.989, 18.702], [10.121, 5.606, 22.722], [3.119, 6.973, 24.197], [1.373, 7.016, 22.239], [10.117, 9.416, 24.252], [3.119, 10.853, 22.727], [10.055, 10.026, 18.843], [6.618, 6.976, 24.196], [6.619, 9.417, 24.254], [8.37, 1.774, 22.244], [1.405, 1.991, 20.184], [1.371, 4.487, 22.435], [0.662, 8.434, 18.13], [3.12, 4.167, 24.252], [3.12, 5.605, 22.722], [8.368, 8.272, 23.824], [4.87, 3.022, 23.826], [3.121, 1.725, 24.196], [8.382, 2.213, 20.281], [1.365, 1.767, 22.247], [6.634, 8.398, 20.285], [10.112, 5.861, 20.546], [6.619, 10.86, 22.729], [10.203, 4.51, 18.784], [10.052, 0.68, 20.586], [6.767, 3.088, 17.201], [8.369, 3.021, 23.83], [6.354, 3.906, 13.718], [10.268, 3.169, 20.345], [6.623, 1.727, 24.204], [1.47, 3.218, 18.464], [4.834, 5.895, 18.555], [1.228, 7.304, 19.971], [3.103, 0.718, 16.915], [1.214, 1.784, 16.7], [8.356, 3.804, 19.043], [4.433, 7.901, 14.549], [4.824, 5.002, 13.25], [8.352, 1.882, 16.767], [2.942, 9.144, 14.511], [9.937, 4.19, 14.755], [8.223, 8.508, 15.605], [3.744, 6.039, 14.973], [2.937, 8.405, 19.859], [1.296, 6.405, 12.422], [1.219, 5.193, 15.42], [1.144, 2.455, 14.648], [8.139, 7.12, 13.879], [3.138, 3.806, 14.002], [8.2, 2.351, 14.76], [9.559, 7.486, 16.902], [5.523, 1.716, 14.889], [9.97, 0.561, 16.898], [4.768, 2.144, 16.747]]}, "run_times": ["melt and quench of 2 cells with the learned potential PET-MAD, 64 runs (165 atoms): 3,863 to 7,156 s each on 4 vCPUs (AMD EPYC).", "r²SCAN relaxation, 128 runs (165 atoms): 141 to 1,082 s each on 16 vCPUs (AMD EPYC, Intel Xeon).", "HSE06 single point, 4 runs (165 atoms): 471 to 678 s each on 16 vCPUs (AMD EPYC)."]}